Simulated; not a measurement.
{"material": "amorphous Si₇₁Al₂₉ oxynitride with 5% N", "family": "silicate glasses and oxynitrides", "design": {"base": "Si", "second": "Al", "second_percent": 29, "third": null, "third_percent": 0, "fourth": null, "fourth_percent": 0, "nitrogen": 5}, "nominal_atomic_percent": {"Al": 10.32, "N": 3.22, "O": 61.19, "Si": 25.27}, "method": "One cell of this glass, which learned potentials quenched from the melt and DFT then relaxed. One cell's values scatter about the glass's. Springs kept the hot anions from pairing. So fast a quench leaves more disorder than a real glass has, and the composition may really crystallise or unmix. VASP then calculated the cells in r²SCAN+rVV10 at one k-point, without spin. A cell counts as relaxed if no force is over 0.15 eV/Å. A learned potential proposes how the ions follow a strain or a field, and directions in which it slides are pinned. That can leave one cell's modulus a fifth too high. The moduli are Voigt's averages, an upper bound. Neighbours are counted within 1.32 times the cation's usual distance to its three nearest anions, and their means are over the cations. The mean bond length averages each kind of bond's median. The formation energy is from the elements' crystals and molecules, whose runs had their own cutoff and k-meshes, with no correction. The electrons' responses are plain r²SCAN's. The spectrum is of independent electrons on a finer mesh, with the empty bands raised by HSE06's shift. Tauc's line is fitted where α is 30,000 to 200,000 per cm, and no gap is given where it ends well below the cells' lowest transitions. The index is at 633 nm, from ε∞ in a finite field, with that spectrum's dispersion.", "check_against_measurements": {"summary": "Against measurements on dense films and bulk glasses of oxides and oxynitrides, this method's mean error, and its root-mean-square error in a change, were: density 1% low and 5% (45 cases); Young's modulus 18% low and 21% (29 cases); index 1% high and 3% (34 cases); dielectric constant κ 3% low and 37% (76 cases); Tauc gap 13% low and 23% (31 cases, and 1 with no value). Over amorphous materials of all sorts, they were 1% high and 2% for 50 bond lengths, and 1% high and 13% for 53 coordination numbers. No formation energy or thermal conductivity was compared.", "properties": {"density": {"bar": "met", "least_change_taken_as_resolved": "12%"}, "Young's modulus": {"bar": "missed, with an error in a change of 21% (23% among films), against a bar of 11% and 64% for predicting no change", "least_change_taken_as_resolved": "26%"}, "refractive index": {"bar": "missed, with an error in a change of 4.1% among films, against a bar of 3.5% and 19% for predicting no change", "least_change_taken_as_resolved": "7%"}, "dielectric constant κ": {"bar": "missed, with an error in a change of 37% (45% among films), against a bar of 15% and 90% for predicting no change", "least_change_taken_as_resolved": "57%"}, "Tauc gap": {"bar": "missed, with an error in a change of 23%, against a bar of 9% and 39% for predicting no change", "least_change_taken_as_resolved": "26%"}, "mean bond length": {"bar": "missed, with an error in a change of 2.7% among films, against a bar of 2% and 22% for predicting no change", "least_change_taken_as_resolved": "4%"}, "mean coordination number": {"bar": "missed, with an error in a change of 13% (15% among films), against a bar of 10% and 69% for predicting no change", "least_change_taken_as_resolved": "17%"}}}, "atoms_in_the_cell": {"Al": 11, "N": 3, "O": 62, "Si": 25}, "density_g_per_cm3": 2.42, "youngs_modulus_gpa": 87.002, "mean_coordination": 4.0, "mean_bond_length_angstrom": 1.667, "formation_energy_ev_per_atom": -2.896, "static_dielectric_constant": 4.883, "refractive_index": 1.535, "tauc_gap_ev": 6.156, "bulk_modulus_gpa": 49.456, "shear_modulus_gpa": 36.046, "electronic_dielectric_constant": 2.328, "hse06_gap_between_levels_at_gamma_ev": 4.338, "failures": [], "structure_from_the_learned_potential": {"cubic_cell_side_angstrom": 11.19, "positions_angstrom": {"Al": [[10.478, 7.476, 8.858], [3.711, 4.893, 3.995], [6.084, 5.169, 8.165], [0.775, 2.38, 9.551], [1.729, 9.127, 5.607], [9.214, 1.253, 8.386], [9.704, 0.529, 4.848], [9.845, 8.312, 5.593], [2.931, 2.148, 5.37], [8.879, 5.683, 6.809], [6.484, 2.665, 9.397]], "N": [[0.911, 10.181, 6.928], [10.177, 2.174, 9.608], [8.877, 6.85, 5.408]], "O": [[2.278, 0.957, 2.491], [5.62, 0.788, 7.208], [9.116, 4.042, 6.374], [2.787, 7.981, 6.391], [2.216, 9.977, 4.199], [10.313, 3.964, 0.374], [0.901, 5.492, 4.381], [3.592, 8.197, 9.288], [7.396, 5.897, 3.223], [3.792, 0.925, 4.553], [5.336, 9.236, 7.604], [1.366, 2.5, 0.232], [7.601, 1.541, 8.786], [2.463, 3.531, 4.31], [2.793, 7.418, 0.413], [7.623, 3.274, 3.244], [0.713, 3.642, 2.414], [6.034, 4.575, 9.856], [1.429, 5.312, 0.614], [9.436, 1.573, 1.062], [3.976, 2.83, 6.534], [6.294, 7.724, 9.651], [10.594, 5.883, 8.049], [3.243, 5.713, 2.529], [3.026, 0.544, 0.01], [10.916, 3.061, 4.635], [0.273, 8.041, 4.807], [0.463, 3.762, 6.946], [1.55, 1.432, 6.087], [9.714, 10.781, 8.393], [7.886, 3.287, 10.832], [7.882, 6.025, 11.016], [7.579, 8.437, 0.651], [9.909, 1.558, 6.496], [10.254, 8.403, 7.361], [9.089, 7.884, 9.744], [8.51, 8.315, 3.221], [4.744, 6.537, 7.794], [4.671, 10.783, 9.442], [9.709, 10.106, 5.721], [6.268, 4.551, 1.321], [1.185, 7.301, 2.431], [0.435, 0.145, 0.872], [6.866, 10.085, 2.516], [4.273, 10.418, 2.635], [7.549, 5.929, 7.836], [6.058, 3.433, 7.742], [10.057, 6.338, 3.07], [9.357, 10.151, 1.51], [3.295, 10.911, 7.201], [1.111, 4.107, 9.381], [5.278, 4.335, 3.707], [0.88, 7.766, 9.644], [6.343, 2.437, 5.333], [1.566, 1.116, 8.707], [5.033, 2.088, 10.154], [5.975, 1.306, 2.904], [5.593, 0.114, 0.589], [8.126, 0.87, 4.363], [10.558, 0.451, 3.328], [3.731, 5.684, 5.516], [2.098, 5.817, 7.692]], "Si": [[0.779, 4.904, 8.041], [10.49, 10.052, 7.252], [0.284, 6.819, 3.673], [8.096, 9.251, 1.947], [2.201, 6.387, 1.568], [4.756, 10.78, 7.834], [0.903, 3.915, 3.963], [5.672, 11.092, 2.183], [10.377, 3.11, 6.166], [1.81, 0.984, 0.962], [2.351, 7.754, 10.132], [6.626, 4.505, 2.909], [5.479, 2.322, 6.651], [7.027, 1.931, 3.969], [3.248, 6.506, 6.752], [0.65, 3.92, 0.85], [10.229, 0.308, 1.758], [7.733, 7.558, 10.505], [4.574, 0.652, 10.658], [5.102, 8.004, 8.61], [1.805, 0.394, 7.29], [9.446, 2.66, 11.024], [3.106, 11.121, 3.521], [7.034, 4.687, 11.132], [8.619, 6.765, 3.751]]}}, "structure_relaxed_by_dft": {"cubic_cell_side_angstrom": 11.174, "positions_angstrom": {"Al": [[10.473, 7.475, 8.845], [3.708, 4.871, 3.992], [6.062, 5.155, 8.147], [0.784, 2.392, 9.529], [1.708, 9.111, 5.598], [9.198, 1.247, 8.373], [9.697, 0.528, 4.842], [9.803, 8.306, 5.581], [2.921, 2.147, 5.375], [8.873, 5.676, 6.821], [6.482, 2.663, 9.39]], "N": [[0.911, 10.153, 6.938], [10.165, 2.198, 9.571], [8.857, 6.825, 5.405]], "O": [[2.271, 0.977, 2.488], [5.632, 0.776, 7.185], [9.1, 4.031, 6.395], [2.784, 7.969, 6.362], [2.196, 9.976, 4.2], [10.282, 3.965, 0.387], [0.888, 5.489, 4.396], [3.605, 8.182, 9.274], [7.378, 5.89, 3.197], [3.787, 0.936, 4.547], [5.348, 9.217, 7.575], [1.355, 2.501, 0.233], [7.59, 1.524, 8.79], [2.456, 3.528, 4.322], [2.794, 7.406, 0.414], [7.626, 3.271, 3.231], [0.718, 3.642, 2.416], [6.011, 4.577, 9.837], [1.417, 5.312, 0.611], [9.413, 1.569, 1.045], [3.974, 2.813, 6.541], [6.293, 7.719, 9.645], [10.577, 5.875, 8.037], [3.232, 5.69, 2.534], [3.024, 0.544, 0.008], [10.886, 3.062, 4.634], [0.258, 8.037, 4.808], [0.468, 3.749, 6.943], [1.541, 1.422, 6.083], [9.693, 10.762, 8.381], [7.866, 3.283, 10.799], [7.876, 6.01, 10.998], [7.569, 8.413, 0.669], [9.89, 1.545, 6.488], [10.229, 8.385, 7.345], [9.08, 7.876, 9.728], [8.509, 8.304, 3.235], [4.74, 6.526, 7.78], [4.673, 10.763, 9.419], [9.698, 10.098, 5.707], [6.248, 4.528, 1.311], [1.185, 7.299, 2.436], [0.433, 0.145, 0.866], [6.849, 10.065, 2.525], [4.258, 10.409, 2.632], [7.528, 5.92, 7.83], [6.063, 3.421, 7.735], [10.039, 6.321, 3.056], [9.342, 10.139, 1.515], [3.3, 10.892, 7.182], [1.128, 4.114, 9.376], [5.271, 4.302, 3.701], [0.887, 7.773, 9.615], [6.35, 2.444, 5.327], [1.575, 1.117, 8.701], [5.023, 2.091, 10.136], [5.963, 1.309, 2.896], [5.592, 0.112, 0.585], [8.12, 0.866, 4.347], [10.553, 0.474, 3.321], [3.755, 5.663, 5.51], [2.1, 5.803, 7.663]], "Si": [[0.783, 4.901, 8.031], [10.472, 10.034, 7.243], [0.277, 6.816, 3.675], [8.086, 9.234, 1.959], [2.198, 6.379, 1.568], [4.761, 10.755, 7.81], [0.897, 3.913, 3.966], [5.66, 11.074, 2.178], [10.36, 3.1, 6.172], [1.808, 0.991, 0.955], [2.355, 7.768, 10.12], [6.613, 4.494, 2.897], [5.484, 2.313, 6.644], [7.022, 1.931, 3.958], [3.251, 6.498, 6.73], [0.641, 3.921, 0.852], [10.213, 0.314, 1.753], [7.729, 7.549, 10.497], [4.57, 0.648, 10.635], [5.11, 7.994, 8.592], [1.805, 0.378, 7.287], [9.43, 2.66, 10.993], [3.09, 11.116, 3.518], [7.015, 4.682, 11.108], [8.602, 6.743, 3.749]]}}, "run_times": ["melt and quench on the learned potential PET-MAD-S 1.6 (with VASP's single points, to correct its pressure), 6 runs (96 to 104 atoms): 5,359 to 6,690 s each on 4 vCPUs (AMD EPYC).", "r²SCAN+rVV10 relaxation in VASP, 6 runs (96 to 104 atoms): 336 to 793 s each on 16 vCPUs (AMD EPYC).", "r²SCAN response to a field in VASP, 4 runs (96 to 104 atoms): 1,276 to 1,580 s each on 16 vCPUs (AMD EPYC).", "r²SCAN response to a field in VASP (again, by damped steps, as the Born charges had missed their sum rule), 2 runs (101 atoms): 1,974 to 2,519 s each on 16 vCPUs (AMD EPYC).", "r²SCAN+rVV10 force constants in VASP, 4 runs (96 to 104 atoms): 388 to 665 s each on 16 vCPUs (AMD EPYC, Intel Xeon).", "r²SCAN+rVV10 elastic constants in VASP, 5 runs (96 to 104 atoms): 566 to 1,041 s each on 16 vCPUs (AMD EPYC, Intel Xeon).", "HSE06 levels in VASP, 4 runs (96 to 104 atoms): 95 to 304 s each on 16 vCPUs (AMD EPYC, Intel Xeon).", "r²SCAN optical spectrum in VASP, 4 runs (96 to 104 atoms): 477 to 867 s each on 16 vCPUs (AMD EPYC).", "r²SCAN+rVV10 elastic constants in VASP, with no result: 765 s on 16 vCPUs (AMD EPYC)."]}